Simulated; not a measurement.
{"formula": "BaMgGeS4", "space_group": "P2_1/m", "property": "orbital make-up of the electronic states", "method": {"name": "r²SCAN+rVV10, with Löwdin's projections of the states", "program": "our DFT code", "known_error": "In our tests on 61 crystals, our DFT code and VASP agreed within 0.05 eV on a centre and 1 point on a share nine times in ten, but another choice of orbitals often changes a share by 10 to 60% of itself, and typically moves a centre by 0.1 eV, or by 0.3 for an early metal's d and 0.7 for a metal's p."}, "notes": ["Our DFT code projects the states on free atoms' orbitals, made orthogonal by Löwdin's method, and our own script averages over energy, so counts and shares are approximate.", "A shell's centre is the mean energy of the middle 80% of its filled states, over all its element's atoms, and its marks are the means around their 10% and 90% points. Its count includes its share of the bonds, so a formally empty shell has one too.", "Energies are from the valence-band top, and states are counted down to −17 eV. A shell may have gaps between its marks, so its centre is a mean and needn't be a level. Weight in a distant band can pull a mark far out, and the centre too.", "The shares of the highest filled and the lowest empty state are means over any states that are degenerate with them. Those within 0.3 eV can differ, since a flatter band nearby can outweigh that state.", "The rest of the states lies in shells that aren't named, such as most elements' outer s, or in no orbital, as between the atoms. Most metals' empty p shells aren't projected on, so their neighbours' counts and shares take in part of that weight.", "The empty d shell of Ba is projected on for the shares, and not for the counts.", "The d shell of Ba is wide enough to take in part of the neighbours' states, so its weight in the filled states can be too high.", "These states are calculated without spin–orbit coupling, which would split Ba 5p.", "The remaining notes are on the crystal's structure and ground state.", "The gap in r²SCAN+rVV10 is typically 20 to 30% too narrow, by our tests."], "caution": "The crystal's structure or ground state is in some doubt; see the notes after the results.", "values": {"filled_shells": {"Ba 5p": {"electrons_per_atom": 6.0, "centre_eV": -12.7, "lower_mark_eV": -13.3, "upper_mark_eV": -12.0}, "Ge 4s": {"electrons_per_atom": 1.2, "centre_eV": -10.47, "lower_mark_eV": -14.5, "upper_mark_eV": -7.2}, "Ge 4p": {"electrons_per_atom": 2.3, "centre_eV": null, "lower_mark_eV": null, "upper_mark_eV": -3.2}, "S 3p": {"electrons_per_atom": 5.0, "centre_eV": -2.42, "lower_mark_eV": -5.1, "upper_mark_eV": -1.0}}, "shares_within_0.3_eV_of_the_valence_band_top_percent": {"S 3p": 97, "Ba 5d": 1, "the rest": 1}, "shares_within_0.3_eV_of_the_conduction_band_bottom_percent": {"S 3p": 38, "Ge 4s": 31, "Ba 5d": 14, "Ge 4p": 1, "the rest": 17}, "shares_of_the_highest_filled_state_percent": {"S 3p": 98, "Ba 5d": 1, "the rest": 1}, "shares_of_the_lowest_empty_state_percent": {"S 3p": 35, "Ge 4s": 34, "Ba 5d": 11, "Ge 4p": 1, "the rest": 20}}, "structure": {"cell": {"a": 6.119, "b": 6.819, "c": 8.376, "beta": 105.5}, "sites": [["Ba", "2e", 0.2375, 0.25, 0.0604], ["Mg", "2e", 0.1613, 0.25, 0.5135], ["Ge", "2e", 0.7696, 0.25, 0.6802], ["S", "2e", 0.5223, 0.25, 0.4395], ["S", "2e", 0.6609, 0.25, 0.9086], ["S", "4f", 0.0261, 0.0074, 0.7102]], "relaxed_in": "r²SCAN+rVV10", "starting_structure": "a calculated one from the Alexandria database"}, "ground_state": {"method": "r²SCAN+rVV10", "program": "our DFT code", "energy_above_hull_meV_per_atom": 84, "magnetic_order": "none"}, "notes_on_the_results": {"notes": ["Part of Ge 4p lies far down, among the s bands, which pull its lower mark down to −12.9 eV, and can pull its centre too, which comes out at −6.83 eV, so neither is given as a value.", "The highest energy at which Ba 5p holds most of the states is −12.54 eV, with no empty range between that and the next filled states.", "The remaining notes are on the crystal's structure and ground state.", "Another structure of this formula, one built by analogy with a form of BaCdGeS₄, in space group Fdd2, lies 74 meV per atom below the crystal."]}, "run_times": {"this_property": ["Our DFT code, r²SCAN+rVV10 single point with density of states, 2 runs (14 atoms, 60 k-points, 560-point k-mesh for the density of states): 34 to 37 s each on 16 vCPUs (AMD EPYC).", "Of these, the runs added for the analysis of the shells (methods run: r²SCAN+rVV10) used 9.1 vCPU-minutes.", "Of these, the runs added for the analysis of the band edges (methods run: r²SCAN+rVV10) used 9.9 vCPU-minutes.", "A calculation may also rest on runs that weren't added for it."]}}